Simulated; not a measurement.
{"formula": "Ag3Mg2USe6", "space_group": "C2/m", "property": "magnetic ordering temperature, exchange couplings and magnons", "method": {"name": "r²SCAN fit to collinear orders' energies, with a classical Monte Carlo", "program": "The DFT code and UppASD 6.0.2", "known_error": "Our tests had too few crystals with such spins to give its error."}, "notes": ["These values belong to the calculated collinear order, which may well not be the real one, and another order would have others.", "The couplings are from the energies of collinear orders, with the relaxed crystal held. 10 runs were made, in cells of up to 24 atoms. The k-meshes have 40 to 50 points.", "The Curie–Weiss temperature is much rougher than an ordering temperature, and can have the wrong sign where couplings compete.", "With the same couplings, quantum spins S would have mean-field and Curie–Weiss temperatures (S + 1)/S times as large as these classical ones.", "The remaining notes are on the crystal's structure and ground state.", "A partly filled 5f shell has several states in r²SCAN, and a calculation can end in one that is up to 0.1 eV per atom above the lowest, with another gap and another ranking of the magnetic orders.", "The ground state's moments on uranium are the spins alone, without the orbital moments that spin–orbit coupling brings. The real moments on uranium, and their order, may be quite different, or they may vanish.", "r²SCAN puts the filled 5f levels of uranium too high and the empty ones too low, so the real gap may be much wider than r²SCAN's.", "r²SCAN can choose the wrong magnetic order, or give one to a crystal that really has none."], "caution": "Some of these results are doubtful; see the notes after them.", "structure": {"cell": {"a": 6.915, "b": 11.931, "c": 6.829, "beta": 108.2}, "sites": [["Ag", "2a", 0, 0, 0], ["Ag", "4g", 0, 0.3498, 0], ["Mg", "4h", 0, 0.1701, 0.5], ["U", "2d", 0, 0.5, 0.5], ["Se", "4i", 0.2298, 0, 0.7283], ["Se", "8j", 0.2409, 0.3311, 0.74]], "relaxed_in": "r²SCAN", "starting_structure": "a calculated one from the Alexandria database"}, "values": {"neel_temperature_K": null}, "ground_state": {"method": "r²SCAN", "program": "dft", "energy_above_hull_meV_per_atom": 24, "magnetic_order": "antiferromagnetic"}, "notes_on_the_results": {"notes": ["Because of the f moments of U, none of the figures below is given as a value.", "They are fitted to E = −Σ J e·e over pairs of unit vectors, so a positive J favours parallel spins. There are 5 couplings, out to 8.9 Å, which take in those of longer bonds. They have as many terms as there are energies, so nothing tests the fit. The spins are U 1.0 μB, as their shares of the net moment when all are parallel. Spin–orbit coupling is left out, and the functional describes the f moments of U badly, so what follows may be far from the truth.", "The chief couplings in meV, each with the first atom's number of such neighbours and how their spins lie: U–U −0.30 (2 at 6.83 Å, parallel), −0.49 (4 at 6.90 Å, half opposed), −0.60 (2 at 6.91 Å, opposed), −1.41 (2 at 8.06 Å, opposed), −0.29 (4 at 8.91 Å, half opposed).", "All of one atom's couplings add up to: U +3.41 meV. In such a sum each counts as positive where it favours this order. In the model, parallel spins lie 5.6 meV per spin above this order, with the structure held.", "Cooled in UppASD, the model ends in a spiral or canted state, 0.15 meV per spin below this order. That gain is 8.3% of the cooled state's energy. In that state the U–U pairs at 6.90 Å that are parallel in this order have a mean cosine of −0.14, and the U–U pairs at 6.90 Å that are opposed in this order have a mean cosine of −0.09.", "In a classical Monte Carlo (UppASD) the cooled state orders at 6.6 K, against 14 K in mean field. That state isn't the collinear order that was calculated. The Curie–Weiss temperature is −30 K for these classical spins."]}, "run_times": {"this_property": ["r²SCAN single point, 10 runs (24 atoms, spin-polarised): from 13 s (40 k-points) to 86 s (48 k-points) on 16 vCPUs, summing to 8.4 min.", "UppASD, classical Heisenberg Monte Carlo temperature scan with the model's ground state (2 spins and 14 couplings per cell, supercells of some thousands of spins): 41 s on 16 vCPUs (Intel Xeon).", "Together these used 2.4 vCPU-hours."]}}